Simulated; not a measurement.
{"formula": "RbVO3", "space_group": "Pbcm", "property": "quasiparticle band gap", "method": {"name": "G₀W₀ from r²SCAN with the DFT code's correction for the incomplete basis, without phonons or spin–orbit coupling, but for the values that name the coupling", "program": "The DFT code, with the basis correction from", "known_error": "In our tests on 28 compounds of Ti, V or Cr, G₀W₀ from r²SCAN with the basis correction and the self-energy's diagonal alone missed 9 measured band gaps by 0.3 eV on average (by 6% in the median) and by 0.9 at worst, and was too wide in 7 and too narrow in 2. It lay from 0.27 eV below to 2.61 eV above the 19 measured optical gaps, which excitons can lower, and differed from them by 32% in the median. Spin–orbit coupling was included in 24 of those tests."}, "notes": ["For the gap with spin–orbit coupling, each band edge is moved as the coupling moves it in r²SCAN.", "Excitons absorb light below this gap: by some tens of meV in a covalent semiconductor, by up to several tenths of an eV in an oxide, and by 1 to 4 eV where molecular ions or separate groups, such as NO₂⁻ or VO₄³⁻, hold them.", "Coordinates of k are in the reciprocal axes of the conventional cell."], "caution": "The crystal's structure or ground state is in some doubt; see the notes after the results.", "structure": {"cell": {"a": 5.303, "b": 11.381, "c": 5.702}, "sites": [["Rb", "4d", 0.068, 0.1009, 0.25], ["V", "4d", 0.4666, 0.8346, 0.25], ["O", "4c", 0.4318, 0.25, 0], ["O", "4d", 0.1579, 0.8497, 0.25], ["O", "4d", 0.3975, 0.4633, 0.25]], "relaxed_in": "r²SCAN", "starting_structure": "a measured one from the Crystallography Open Database"}, "values": {"band_gap_eV": 5.42, "gap_type": "indirect, but nearly direct", "valence_top_at": "zone-boundary point k = (0.5, 0, 0.5)", "conduction_bottom_at": "zone-boundary point k = (0.5, 0, 0)", "least_direct_gap_eV": 5.45, "least_direct_gap_at": "zone-boundary point k = (0.5, 0, 0)", "numerical_error_eV": 0.25, "quasiparticle_weight_at_valence_top": 0.74, "quasiparticle_weight_at_conduction_bottom": 0.75, "gap_between_the_same_states_in_r²SCAN_eV": 3.46, "gap_between_the_same_states_with_bare_exchange_eV": null, "band_gap_with_spin_orbit_eV": 5.42, "least_direct_gap_with_spin_orbit_eV": 5.45}, "measured": ["Measured: band gap 3.1 eV (powder, 295 K, diffuse reflectance)."], "ground_state": {"method": "r²SCAN", "program": "dft", "energy_above_hull_meV_per_atom": 0, "band_gap_eV": 3.45, "magnetic_order": "none"}, "notes_on_the_results": {"notes": ["Other k-points, in another valley or along a flat band, lie so near an edge in energy that whether the gap is direct is too close to tell. Taken at face value, the valence band is about as high at a point near k = (0.5, 0.11, 0.28) as at the zone-boundary point k = (0.5, 0, 0.5), and the conduction band is 0.04 eV higher at the zone-boundary point k = (0.5, 0.5, 0) than at the zone-boundary point k = (0.5, 0, 0).", "On 18 k-points, with the screening and the empty bands cut off at 100 eV, G₀W₀'s gap is an unconverged 5.74 eV between the final edge states. Extrapolating the mesh, from 8 and 18 points, changes that by −0.02 eV. The DFT code's own correction for the incomplete basis, taken from two further runs on that finer mesh, one without it and one with it and with the program's own choice of bands and screening cutoff, changes it by −0.30 eV. An edge lies between the mesh's points, where the correction is interpolated. The numerical error is about ±0.25 eV, mostly from the basis. The basis's share of that error isn't measured for this crystal, but is taken as 40% of the correction, and at least 0.25 eV.", "An edge lies at a k-point that only the coarser mesh has, so the gap with bare exchange isn't given.", "The compact d levels of V converge very slowly with the basis in GW, so where they form a band edge, the gap rests on the DFT code's correction for that basis, and may be off by a few tenths of an eV. Its accuracy isn't established for V, where the error may be larger.", "Spin–orbit coupling changes r²SCAN's gap by under 0.02 eV.", "As is usual, this G₀W₀ takes only the self-energy's diagonal, and linearises the quasiparticle equation. The weights Z are from the runs without the basis correction.", "The DFT code gives the quasiparticle levels and their correction for the basis, and our own scripts extrapolate them in k-points and interpolate them onto a denser mesh of k-points.", "The remaining notes are on the crystal's structure and ground state.", "Learned potentials relaxed some other structures of this formula and put them higher, and DFT didn't calculate them, so one may still be lower."]}, "run_times": {"this_property": ["G₀W₀@r²SCAN quasiparticle energies with their ground state (20 atoms, 8 k-points, 861 bands, 100 eV screening cutoff): 98 s on 4 vCPUs (Intel Xeon).", "G₀W₀@r²SCAN quasiparticle energies with their ground state (20 atoms, 18 k-points, 861 bands, 100 eV screening cutoff): 63 s on 16 vCPUs (Intel Xeon).", "r²SCAN single point with band energies, 2 runs (20 atoms, 24 k-points): 11 s (bands at 7 k-points) and 12 s (bands at 2 k-points) on 4 vCPUs (Intel Xeon).", "G₀W₀@r²SCAN quasiparticle energies without the basis correction, with their ground state (20 atoms, 18 k-points, 861 bands, 100 eV screening cutoff): 85 s on 4 vCPUs (Intel Xeon).", "G₀W₀@r²SCAN quasiparticle energies with the basis correction, with their ground state (20 atoms, 18 k-points, 548 bands, 101 eV screening cutoff): 95 s on 4 vCPUs (Intel Xeon).", "r²SCAN+SOC single point with band energies (20 atoms, 24 k-points, with a search for the band edges over many further k-points): 25 s on 16 vCPUs (Intel Xeon).", "Together these used 44 vCPU-minutes."]}}